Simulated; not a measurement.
{"title": "Ligand exchange on a hydrogen-ended face, on Si(111), with one H on each top Si atom: MgCp₂ binds at Si–H and loses Cp as CpH", "sort": "ligand exchange on a hydrogen-ended face", "process": "Steps of this sort occur in a precursor's half-cycle of atomic layer deposition. These molecules and this surface are one of many combinations that were calculated for comparison, and need not be a working process.", "equation": "Si–H* + MgCp₂ → Si–Mg(C₅H₅)* + CpH", "notation": "A star marks what is bound to the surface. Cp is cyclopentadienyl.", "surface": "Si(111), with one H on each top Si atom", "molecules": ["MgCp₂, bis(cyclopentadienyl)magnesium", "CpH, cyclopentadiene"], "series": [{"series": "on several surfaces: MgCp₂ binds at X–H and loses Cp as CpH", "what_changes": "the surface", "here": "Si(111), with one H on each top Si atom"}], "method": {"slab": "The slab was cut from the bulk crystal, with 3 bilayers and an H-capped back. The lowest bilayer and its H are held. The cell has r²SCAN+rVV10's own lattice constants. For this record DFT relaxed all but the 27 held atoms of the slab's 72 (Si₅₄H₁₈), in a periodic cell of 11.53 by 11.53 Å at 120° (1.15 nm²) that is 27.5 Å high. Any DFT that went into making the slab beforehand, as for its lattice constants, was done in our DFT code, another plane-wave PAW code.", "dft": "Plane-wave PAW DFT in VASP 6.6.1, with a cutoff of 500 eV, a 2×2 mesh of k-points shifted from Γ by 0.5 and 0.5 of a step, Gaussian smearing of 0.01 eV and a dipole correction. Each gas is one molecule in a box, at the same cutoff. The PAW datasets are VASP's C_GW_new, H_GW, Mg and Si, whose projectors are applied in real space on slabs. Structures were converged on r²SCAN+rVV10's own forces, to 0.03 eV/Å unless a doubt says otherwise, by our optimiser, in which a learned potential only chooses the next point. Each energy is then a single point from a fresh start, with its total moment held at a whole number. Where a closed shell on a slab had orbitals that polarise easily, or a narrow gap, a start with opposed moments was tried too, and a triplet if that won, if the gap was narrow or, in r²SCAN+rVV10, if one atom had filled and empty levels close together. A molecule with a small gap was tried at other total moments. Other methods began from r²SCAN+rVV10's moments, and on a slab kept an open shell's total. The lowest state is given, and that search can miss a lower one. The values in HSE06-D3(BJ), rev-vdW-DF2 and RPBE are such single points on r²SCAN+rVV10's structures, and not those methods' own minima or saddles. RPBE has no dispersion term, so can put a state that dispersion binds, as it does a large adsorbed molecule, far too high. Short launches in RPBE start each run, seed its spins, and print the charges of r²SCAN+rVV10's orbitals, which they then hold still. Their energies and forces, of which VASP can warn, aren't used.", "search": "Paths were searched with the potential PET-MAD (PET-MAD-S 1.6, learned from r²SCAN without spin), with D3(BJ) added. From 2 choices of reacting atoms it relaxed 213 poses with the bonds half made, tried to climb from 25 of them to saddles, and drove the bonds from 20 other starts, and found 45 paths, repeats included. A second learned potential made 139 further searches for saddles and relaxed 200 poses of the adsorbed gas. The path that is given began as the second potential's proposal. 5 of the lowest paths were then tried in DFT. The record gives one that runs downhill from the gas if there is one, and otherwise the lowest, preferring those without side reactions. Each saddle has a negative curvature in DFT, and was followed down on both sides. A lower path, or another reaction altogether, may exist. Any barrier between the gas and the path's start wasn't searched for in DFT.", "clusters": "A value “on a cluster” is the slab's in HSE06-D3(BJ), plus the named method's less HSE06-D3(BJ)'s on C10H20MgSi4, which is cut from each structure around the reacting atoms, with H on its 9 cut bonds. A gas is its own cluster. Those runs are PySCF's, all-electron and scalar-relativistic (X2C), with density fitting and no counterpoise correction. The functionals are in x2c-TZVPPall with added diffuse functions, and the VV10 and rVV10 terms are evaluated on densities that were converged without them. Whatever the cluster leaves out, such as most of a molecule's binding by dispersion, stays the hybrid's. As a test of the cut, the change from r²SCAN+rVV10 to HSE06-D3(BJ) in the barrier differs by 0.02 eV between cluster and slab, or 2% of that value. In six other cases, ωB97M-V's values on a cluster lay a mean 0.07 eV (6%) from its values on the whole slab in our DFT code, mostly binding more, and 0.19 eV (25%) for one adsorption.", "zero_point_terms": "They are harmonic, from the vibrations of 16 atoms at and around the reacting bonds, with all the others held. Each is for r²SCAN+rVV10's own states, and needn't suit a method whose value is between others. None is given for a value whose free molecule isn't wholly among those atoms. DFT's are from central differences of 0.03 Å, which soften the turning of an X–H, so that a free H₂'s or HF's reads up to about 200i cm⁻¹. "}, "known_errors": ["This sort of step hasn't been checked against measurements. Where 17 of our saddles' energies from the gas were set against experiments, mostly for small molecules on silicon and metals, r²SCAN+rVV10 was off by 0.38 eV on average (70% of their mean size), and too low in 16. On the same structures the error was 0.30 eV (55%) in rev-vdW-DF2, 0.28 eV (51%) in RPBE. These checks, and any counts of repeated searches, are from calculations in our DFT code, another code. On our DFT code's structures for 81 cases, VASP's barriers and energies differed from that code's by a mean 0.016 eV in r²SCAN+rVV10 (1.4% of their mean size), by 0.009 eV or less in HSE06-D3(BJ) and RPBE (under 1%), and by 0.031 eV in rev-vdW-DF2 (3%). In the 38 quickest of 64 cases that were repeated whole, r²SCAN+rVV10's values differed by a median 0.013 eV (1%). But three of those searches ended with another path or site, and had values up to fourfold, or 1.5 eV, apart.", "In 97 random steps of this kind, searched with one potential, a second search with twice the tries found a path more than 0.1 eV lower, or one with no barrier, in 16, where barriers averaged 0.9 eV. Three slower ones hadn't ended, and neither search can find a mechanism that wasn't among its routes.", "In our DFT code, a finer k-mesh moved barriers and reaction energies by under 0.01 eV on average (under 1%), and by 0.17 eV at most.", "Energies are electronic ones, extrapolated to no smearing, with no zero-point, thermal or entropy terms and no spin–orbit coupling. They hold for this slab and coverage, and the slab's size wasn't varied for this case."], "reacting_bonds": {"site_and_mechanism": "at a SiH bonded to three Si, with that group's own hydrogen", "bonds_to_form": ["H67–C74", "Mg73–Si49"], "bonds_to_break": ["Si49–H67"], "bonds_free_to_break_or_stay": ["Mg73–C74", "Mg73–C75", "Mg73–C76", "Mg73–C77", "Mg73–C78"]}, "outcome": "One saddle was found on the path.", "values": [{"quantity": "barrier", "definition": "The energy of the saddle less that of the adsorbed complex. The path itself starts 0.04 eV above the latter, and no barrier between those two was calculated.", "eV": {"r²SCAN+rVV10": 1.47, "HSE06-D3(BJ)": 1.48, "rev-vdW-DF2": 1.38, "RPBE": 1.84, "ωB97M-V on a cluster": 1.85}, "agreement": "The slab's 3 methods with dispersion span 0.10 eV, or 7% of r²SCAN+rVV10's value.", "zero_point_term_to_add_eV": {"r²SCAN+rVV10": -0.07}}, {"quantity": "saddle's energy from the gas", "definition": "The energy of the saddle less that of the reactants apart. It's negative where the saddle lies below the gas's level.", "eV": {"r²SCAN+rVV10": 1.1, "HSE06-D3(BJ)": 0.99, "rev-vdW-DF2": 0.99, "RPBE": 2.11, "ωB97M-V on a cluster": 1.4}, "agreement": "The slab's 3 methods with dispersion agree on the sign, and span 0.11 eV, or 10% of r²SCAN+rVV10's value. RPBE, without dispersion, has the same sign as r²SCAN+rVV10."}, {"quantity": "reverse barrier", "definition": "The energy of the saddle less that of the path's end.", "eV": {"r²SCAN+rVV10": 0.78, "HSE06-D3(BJ)": 1.02, "rev-vdW-DF2": 0.88, "RPBE": 1.21, "ωB97M-V on a cluster": 1.28}, "agreement": "The slab's 3 methods with dispersion span 0.24 eV, or 31% of r²SCAN+rVV10's value.", "zero_point_term_to_add_eV": {"r²SCAN+rVV10": -0.13}}, {"quantity": "largest rise", "definition": "Each method's own largest rise from one state to a later one, between the reactants and the products, among the states that it calculated. In r²SCAN+rVV10 it's from the adsorbed complex to the saddle.", "eV": {"r²SCAN+rVV10": 1.47, "HSE06-D3(BJ)": 1.48, "rev-vdW-DF2": 1.38, "RPBE": 2.11, "ωB97M-V on a cluster": 1.85}, "agreement": "The slab's 3 methods with dispersion span 0.10 eV, or 7% of r²SCAN+rVV10's value.", "zero_point_term_to_add_eV": {"r²SCAN+rVV10": -0.07}}, {"quantity": "adsorption energy", "definition": "The energy of the adsorbed complex less that of the reactants apart. It's negative where the gas binds, before it reacts. Only places near the reacting sites were searched.", "eV": {"r²SCAN+rVV10": -0.37, "HSE06-D3(BJ)": -0.49, "rev-vdW-DF2": -0.39, "RPBE": 0.26, "ωB97M-V on a cluster": -0.46}, "agreement": "The slab's 3 methods with dispersion agree on the sign, and span 0.12 eV, or 32% of r²SCAN+rVV10's value. RPBE, without dispersion, has the opposite sign to r²SCAN+rVV10."}, {"quantity": "reaction energy", "definition": "The energy of the products apart less that of the reactants apart. It's negative where the step releases energy. The surface after was relaxed from this path's end, and may not be in its lowest form.", "eV": {"r²SCAN+rVV10": 0.69, "HSE06-D3(BJ)": 0.41, "rev-vdW-DF2": 0.49, "RPBE": 0.63, "ωB97M-V on a cluster": 0.55}, "agreement": "The slab's 3 methods with dispersion agree on the sign, and span 0.28 eV, or 41% of r²SCAN+rVV10's value. RPBE, without dispersion, has the same sign as r²SCAN+rVV10."}, {"quantity": "reaction energy before anything leaves", "definition": "The energy of the path's end less that of the reactants apart.", "eV": {"r²SCAN+rVV10": 0.32, "HSE06-D3(BJ)": -0.04, "rev-vdW-DF2": 0.11, "RPBE": 0.9, "ωB97M-V on a cluster": 0.12}, "agreement": "The slab's 3 methods with dispersion disagree on the sign, and span 0.36 eV, or 112% of r²SCAN+rVV10's value. RPBE, without dispersion, has the same sign as r²SCAN+rVV10."}, {"quantity": "desorption energy of what leaves", "definition": "The energy of the products apart less that of the path's end. It includes the surface's relaxation afterwards, and no barrier to it was searched for.", "eV": {"r²SCAN+rVV10": 0.37, "HSE06-D3(BJ)": 0.45, "rev-vdW-DF2": 0.39, "RPBE": -0.27, "ωB97M-V on a cluster": 0.43}, "agreement": "The slab's 3 methods with dispersion agree on the sign, and span 0.08 eV, or 22% of r²SCAN+rVV10's value. RPBE, without dispersion, has the opposite sign to r²SCAN+rVV10.", "zero_point_term_to_add_eV": {"r²SCAN+rVV10": -0.01}}], "rate_constants": {"about": "log₁₀ of rates in s⁻¹ over one saddle at one site, by harmonic transition-state theory. Each takes its method's energies, and r²SCAN+rVV10's quantum vibrations of the atoms that the zero-point terms cover, with those under 50 cm⁻¹ raised to that. The spread is that of the methods with dispersion. It isn't the whole error, since tunnelling, other paths, anharmonic motion and the other atoms' entropy are left out. None is given where a barrier is too low for the theory, or from a molecule that the method binds by under 3kT. They haven't been checked against measurements, and aren't rates of growth or etching.", "tables": [{"of": "From the adsorbed complex over the saddle. The molecule can desorb instead, so this doesn't rank gases by how readily they react.", "rates": [{"celsius": 100, "log10_per_second": {"r²SCAN+rVV10": -6.2, "HSE06-D3(BJ)": -6.3, "rev-vdW-DF2": -5.0, "RPBE": null, "ωB97M-V on a cluster": -11.4}, "spread_in_decades": 6.4}, {"celsius": 200, "log10_per_second": {"r²SCAN+rVV10": -2.2, "HSE06-D3(BJ)": -2.3, "rev-vdW-DF2": -1.2, "RPBE": null, "ωB97M-V on a cluster": -6.3}, "spread_in_decades": 5.1}, {"celsius": 300, "log10_per_second": {"r²SCAN+rVV10": 0.5, "HSE06-D3(BJ)": 0.4, "rev-vdW-DF2": 1.3, "RPBE": null, "ωB97M-V on a cluster": -2.9}, "spread_in_decades": 4.2}, {"celsius": 400, "log10_per_second": {"r²SCAN+rVV10": 2.4, "HSE06-D3(BJ)": 2.3, "rev-vdW-DF2": 3.0, "RPBE": null, "ωB97M-V on a cluster": -0.5}, "spread_in_decades": 3.5}]}, {"of": "Backwards from the path's end over the saddle. The molecule can desorb instead, so this doesn't rank gases by how readily they react.", "rates": [{"celsius": 100, "log10_per_second": {"r²SCAN+rVV10": 2.8, "HSE06-D3(BJ)": -0.5, "rev-vdW-DF2": 1.4, "RPBE": null, "ωB97M-V on a cluster": -3.9}, "spread_in_decades": 6.7}, {"celsius": 200, "log10_per_second": {"r²SCAN+rVV10": 4.6, "HSE06-D3(BJ)": 2.1, "rev-vdW-DF2": 3.6, "RPBE": null, "ωB97M-V on a cluster": -0.6}, "spread_in_decades": 5.2}, {"celsius": 300, "log10_per_second": {"r²SCAN+rVV10": 5.9, "HSE06-D3(BJ)": 3.8, "rev-vdW-DF2": 5.0, "RPBE": null, "ωB97M-V on a cluster": 1.5}, "spread_in_decades": 4.4}, {"celsius": 400, "log10_per_second": {"r²SCAN+rVV10": 6.7, "HSE06-D3(BJ)": 4.9, "rev-vdW-DF2": 6.0, "RPBE": null, "ωB97M-V on a cluster": 3.0}, "spread_in_decades": 3.7}]}]}, "notes": ["A separate search over sites and conformers found no product of this equation alone that lies more than 0.05 eV below this path's.", "HSE06-D3(BJ)'s exact exchange is on VASP's coarser grid (PRECFOCK = Fast). "], "states": {"about": "All of these are r²SCAN+rVV10's, unless a key names another method. An atom's number is its place in the cell, and a bonded neighbour is any atom within about 1.3 times the sum of the covalent radii, which at a saddle can be a mere contact. Energies count from the surface before the step, with any arriving gas far away. An imaginary wavenumber is from DFT's curvature along a direction that the optimiser's model gave, so its size is roughly a lower limit. Stiff vibrations are the harmonic ones above 1300 cm⁻¹, of the atoms around the reacting bonds alone. A slab's gap and edges are those of the whole thin slab at its k-points, surface states and underside included, so they aren't the material's own. Those points omit Γ, so they can overstate even the slab's gap, and serve only to compare states. Where a molecule has no bound empty level, its LUMO is a state of its box. The dipole is the whole cell's, and is positive where its positive end is on top. Bader's charges are left out where their basins were doubtful, and on a slab with covalent bonds between like atoms, where their signs can mislead. Hirshfeld's are on another scale, and are usually several times smaller. ", "in_order": [{"state": "the surface before the step", "is": "a minimum", "lengths_Å": {"Si49–H67": 1.5}, "stiff_vibrations_per_cm": [2142], "bonded_neighbours_Å": {"Si49": "H67 1.50, Si40 2.35, Si39 2.35, Si37 2.35", "H67": "Si49 1.50"}, "hirshfeld_charges_e": {"Si49": 0.06, "H67": -0.07}, "gap_eV": {"r²SCAN+rVV10": 1.43, "HSE06-D3(BJ)": 1.85}, "band_edges_from_the_vacuum_eV": {"r²SCAN+rVV10": {"highest_filled": -5.05, "lowest_empty": -3.62}, "HSE06-D3(BJ)": {"highest_filled": -5.27, "lowest_empty": -3.42}}, "dipole_e_Å": 0.0}, {"state": "the arriving gas", "is": "a molecule of MgC₁₀H₁₀", "lengths_Å": {"Mg73–C74": 2.32, "Mg73–C75": 2.32, "Mg73–C76": 2.32, "Mg73–C77": 2.32, "Mg73–C78": 2.32}, "bonded_neighbours_Å": {"Mg73": "10 C at 2.32 to 2.32", "C74": "H79 1.08, C75 1.42, C78 1.42, Mg73 2.32", "C75": "H80 1.08, C76 1.42, C74 1.42, Mg73 2.32", "C76": "H81 1.08, C75 1.42, C77 1.42, Mg73 2.32", "C77": "H82 1.08, C76 1.42, C78 1.42, Mg73 2.32", "C78": "H83 1.08, C74 1.42, C77 1.42, Mg73 2.32"}, "hirshfeld_charges_e": {"Mg73": 0.47, "C74": -0.1, "C75": -0.1, "C76": -0.1, "C77": -0.1, "C78": -0.1}, "homo_lumo_gap_eV": {"r²SCAN+rVV10": 5.28, "HSE06-D3(BJ)": 5.42}}, {"state": "the adsorbed complex", "is": "a minimum off the path, the lowest that was found with the gas whole, which may lie at another site", "energy_eV": -0.37, "lengths_Å": {"Mg73–C74": 2.33, "Mg73–C75": 2.32, "Mg73–C76": 2.32, "Mg73–C77": 2.32, "Mg73–C78": 2.32, "Mg73–H67": 3.19, "H81–H70": 2.37}, "bonded_neighbours_Å": {"H67": "Si49 1.49", "H70": "Si52 1.50", "Mg73": "10 C at 2.32 to 2.33", "C74": "H79 1.08, C78 1.42, C75 1.42, Mg73 2.33", "C75": "H80 1.08, C76 1.42, C74 1.42, Mg73 2.32", "C76": "H81 1.08, C75 1.42, C77 1.42, Mg73 2.32", "C77": "H82 1.08, C78 1.42, C76 1.42, Mg73 2.32", "C78": "H83 1.08, C77 1.42, C74 1.42, Mg73 2.32", "H81": "C76 1.08"}, "hirshfeld_charges_e": {"H67": -0.07, "H70": -0.06, "Mg73": 0.47, "C74": -0.09, "C75": -0.09, "C76": -0.09, "C77": -0.09, "C78": -0.09, "H81": 0.03}, "gap_eV": {"r²SCAN+rVV10": 1.43, "HSE06-D3(BJ)": 1.85}, "dipole_e_Å": 0.05}, {"state": "the path's start", "is": "a minimum", "energy_eV": -0.33, "lengths_Å": {"H67–C74": 3.0, "Mg73–Si49": 4.83, "Si49–H67": 1.49, "Mg73–C74": 2.33, "Mg73–C75": 2.33, "Mg73–C76": 2.32, "Mg73–C77": 2.32, "Mg73–C78": 2.33}}, {"state": "the saddle", "is": "a saddle", "energy_eV": 1.1, "lengths_Å": {"H67–C74": 1.38, "Mg73–Si49": 3.14, "Si49–H67": 1.92, "Mg73–C74": 2.57, "Mg73–C75": 2.55, "Mg73–C76": 2.42, "Mg73–C77": 2.44, "Mg73–C78": 2.57}, "angles_deg": {"Si49–H67–C74": 164, "Mg73–C74–H67": 54, "H67–Si49–Mg73": 40, "C74–Mg73–Si49": 69, "C75–Mg73–Si49": 89, "C76–Mg73–Si49": 121, "C77–Mg73–Si49": 119, "C78–Mg73–Si49": 88}, "imaginary_wavenumber_per_cm": 806, "bonded_neighbours_Å": {"Si49": "Si37 2.37, Si39 2.37, Si40 2.37, Mg73 3.14", "H67": "C74 1.38, Mg73 2.09", "Mg73": "H67 2.09, 10 C at 2.28 to 2.57, Si49 3.14", "C74": "H79 1.08, H67 1.38, C75 1.45, C78 1.45, Mg73 2.57", "C75": "H80 1.08, C76 1.38, C74 1.45, Mg73 2.55", "C76": "H81 1.08, C75 1.38, C77 1.45, Mg73 2.42", "C77": "H82 1.08, C78 1.38, C76 1.45, Mg73 2.44", "C78": "H83 1.08, C77 1.38, C74 1.45, Mg73 2.57"}, "hirshfeld_charges_e": {"Si49": -0.03, "H67": -0.01, "Mg73": 0.47, "C74": -0.07, "C75": -0.06, "C76": -0.06, "C77": -0.06, "C78": -0.06}, "gap_eV": {"r²SCAN+rVV10": 1.42, "HSE06-D3(BJ)": 1.84}, "dipole_e_Å": 0.41}, {"state": "the path's end", "is": "a minimum", "energy_eV": 0.32, "lengths_Å": {"H67–C74": 1.1, "Mg73–Si49": 2.56, "Si49–H67": 5.22, "Mg73–C74": 5.22, "Mg73–C75": 4.21, "Mg73–C76": 4.73, "Mg73–C77": 5.88, "Mg73–C78": 5.81}, "bonded_neighbours_Å": {"Si49": "Si40 2.35, Si39 2.35, Si37 2.35, Mg73 2.56", "H67": "C74 1.10", "Mg73": "C86 2.30, C85 2.30, C87 2.30, C84 2.31, C88 2.31, Si49 2.56", "C74": "H79 1.10, H67 1.10, C78 1.49, C75 1.49", "C75": "H80 1.08, C76 1.35, C74 1.49", "C76": "H81 1.08, C75 1.35, C77 1.46", "C77": "H82 1.08, C78 1.35, C76 1.46", "C78": "H83 1.08, C77 1.35, C74 1.49"}, "hirshfeld_charges_e": {"Si49": -0.1, "H67": 0.04, "Mg73": 0.44, "C74": -0.07, "C75": -0.05, "C76": -0.05, "C77": -0.05, "C78": -0.05}, "gap_eV": {"r²SCAN+rVV10": 1.43, "HSE06-D3(BJ)": 1.85}, "dipole_e_Å": 0.22}, {"state": "the surface after the step", "is": "a minimum", "lengths_Å": {"Mg73–Si49": 2.55}, "bonded_neighbours_Å": {"Si49": "Si39 2.35, Si40 2.35, Si37 2.35, Mg73 2.55", "Mg73": "C85 2.29, C86 2.29, C84 2.30, C87 2.30, C88 2.30, Si49 2.55"}, "hirshfeld_charges_e": {"Si49": -0.1, "Mg73": 0.44}, "gap_eV": {"r²SCAN+rVV10": 1.43, "HSE06-D3(BJ)": 1.85}, "band_edges_from_the_vacuum_eV": {"r²SCAN+rVV10": {"highest_filled": -4.73, "lowest_empty": -3.3}, "HSE06-D3(BJ)": {"highest_filled": -4.99, "lowest_empty": -3.14}}, "dipole_e_Å": 0.21}, {"state": "the leaving gas", "is": "a molecule of C₅H₆", "lengths_Å": {"H67–C74": 1.1}, "bonded_neighbours_Å": {"H67": "C74 1.10", "C74": "H67 1.10, H79 1.10, C75 1.49, C78 1.50", "C75": "H80 1.08, C76 1.35, C74 1.49", "C76": "H81 1.08, C75 1.35, C77 1.46", "C77": "H82 1.08, C78 1.35, C76 1.46", "C78": "H83 1.08, C77 1.35, C74 1.50"}, "hirshfeld_charges_e": {"H67": 0.06, "C74": -0.07, "C75": -0.05, "C76": -0.06, "C77": -0.06, "C78": -0.05}, "homo_lumo_gap_eV": {"r²SCAN+rVV10": 4.14, "HSE06-D3(BJ)": 4.99}}]}, "structures": {"about": "Positions in Å of the reacting groups and the atoms that hold them, with the vacuum along +z. The slab is periodic in its plane, so two bonded atoms may be printed a cell apart. The minima and saddles are r²SCAN+rVV10's.", "the path's start": "Si37 5.76 5.55 13.76; Si39 7.69 2.21 13.76; Si40 9.61 5.55 13.76; Si49 7.69 4.44 14.50; H67 7.68 4.44 16.00; Mg73 7.70 4.36 19.33; C74 9.45 3.35 18.16; C75 8.87 2.37 19.01; C76 9.07 2.79 20.35; C77 9.77 4.02 20.33; C78 10.00 4.37 18.98; H79 9.48 3.32 17.08; H80 8.39 1.46 18.69; H81 8.76 2.25 21.24; H82 10.07 4.59 21.20; H83 10.52 5.25 18.63; C84 5.39 4.35 19.07; C85 5.67 4.68 20.42; C86 6.37 5.92 20.43; C87 6.52 6.35 19.09; C88 5.91 5.38 18.25; H89 4.85 3.47 18.73; H90 5.39 4.10 21.29; H91 6.72 6.44 21.31; H92 7.00 7.26 18.76; H93 5.84 5.43 17.17", "the saddle": "Si37 5.79 5.53 13.83; Si39 7.68 2.28 13.82; Si40 9.56 5.52 13.82; Si49 7.67 4.45 14.77; H67 8.56 3.96 16.40; Mg73 7.26 4.66 17.87; C74 9.47 3.47 17.32; C75 8.71 2.59 18.18; C76 8.51 3.24 19.39; C77 9.20 4.51 19.34; C78 9.82 4.63 18.11; H79 10.12 3.08 16.54; H80 8.32 1.62 17.90; H81 7.94 2.87 20.23; H82 9.23 5.23 20.15; H83 10.41 5.46 17.77; C84 4.98 4.57 18.40; C85 5.61 4.67 19.66; C86 6.28 5.90 19.73; C87 6.09 6.59 18.51; C88 5.27 5.77 17.69; H89 4.36 3.76 18.05; H90 5.57 3.92 20.44; H91 6.86 6.27 20.57; H92 6.45 7.58 18.26; H93 4.89 6.03 16.71", "the path's end": "Si37 5.80 5.53 13.74; Si39 7.69 2.24 13.78; Si40 9.59 5.53 13.75; Si49 7.70 4.44 14.61; H67 11.63 2.24 17.26; Mg73 7.35 4.76 17.13; C74 12.01 2.66 18.20; C75 11.09 3.71 18.74; C76 11.76 4.88 18.82; C77 13.13 4.69 18.35; C78 13.30 3.40 17.99; H79 12.13 1.81 18.88; H80 10.07 3.52 19.02; H81 11.37 5.82 19.17; H82 13.88 5.47 18.31; H83 14.19 2.94 17.59; C84 5.79 4.40 18.79; C85 7.08 4.19 19.34; C86 7.79 5.42 19.28; C87 6.93 6.39 18.70; C88 5.70 5.76 18.40; H89 5.00 3.67 18.71; H90 7.44 3.26 19.76; H91 8.79 5.59 19.64; H92 7.18 7.43 18.52; H93 4.84 6.24 17.94"}, "run_times": ["search for the step's paths with the learned potential PET-MAD and D3(BJ) (93 atoms): 3,138 s on 16 vCPUs (AMD EPYC).", "first guesses at the step's saddles with the learned potential PET-MAD and D3(BJ) (93 atoms): 396 s on 16 vCPUs (AMD EPYC).", "searches for saddles and their ends with a learned potential, and not DFT, 3 runs (93 atoms): 8 to 85 s each on one shared H100.", "relaxations with a learned potential, and not DFT, 2 runs (82 to 93 atoms): 14 to 17 s each on one shared H100.", "checks of the proposed structures with the learned potential PET-MAD and D3(BJ), 2 runs (93 atoms): 89 to 97 s each on 8 vCPUs (AMD EPYC).", "search for the lowest product with the learned potential PET-MAD and D3(BJ) (93 atoms): 207 s on 16 vCPUs (Intel Xeon).", "single points of a molecule or a capped cluster in HSE06-D3(BJ), ωB97M-V, r²SCAN+rVV10, in a triple-zeta basis, in PySCF, 3 runs (11 to 24 atoms): 70 to 246 s each on 8 vCPUs (AMD EPYC).", "single points of a molecule or a capped cluster in HSE06-D3(BJ), ωB97M-V, r²SCAN+rVV10, in a triple-zeta basis, in PySCF, 4 runs (21 to 35 atoms): 208 to 390 s each on 16 vCPUs (AMD EPYC)."]}